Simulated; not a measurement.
{"formula": "YIrAl", "space_group": "Pbcm", "property": "optical response and colour of a metal", "method": {"name": "r²SCAN", "program": "dft", "known_error": "In our tests on 21 metals, its reflectance near 633 nm missed the measured one by 4 percentage points in the median, but by 19 to 28 in copper, TiN and AuAl₂, and in an earlier test by 38 in VN."}, "notes": ["The spectrum is that of independent particles, without local fields or spin–orbit coupling. The free electrons' damping isn't calculated, but taken as 0.1 eV. The transitions between bands are smeared by 0.1 eV, and their lifetimes, which would smooth peaks and dips, are left out.", "A reflectance is a flat surface's at normal incidence, and the colour is that of its mirror reflection in daylight. They and ε are means over polarisations. The film is free-standing and has that mean ε, and the sunlight is AM1.5G. The sphere is far smaller than the wavelength, and a value for a range is a mean over photon energy.", "The lowest plasmon is taken as the first energy at which ε₁ rises through zero with an ε₂ under 2, or under 5 if that zero is sharp. The strongest peak of energy loss can lie far higher. Over 8 eV ε₁ often grazes zero, so the plasmon can be many eV wide, and another zero could have counted. Its energy hasn't been tested against measurement."], "caution": "The crystal's structure or ground state is in some doubt; see the notes after the results.", "structure": {"cell": {"a": 5.581, "b": 7.599, "c": 5.542}, "sites": [["Y", "4d", 0.1451, 0.0983, 0.25], ["Ir", "4d", 0.3411, 0.4741, 0.25], ["Al", "4c", 0.6, 0.25, 0]], "relaxed_in": "r²SCAN", "starting_structure": "a calculated one from the Open Quantum Materials Database"}, "values": {"unscreened_plasma_energy_of_free_electrons_eV": 3.48, "least_unscreened_plasma_energy_over_polarisations_eV": 2.06, "polarisation_of_plasmon_and_onset": "along b", "lowest_plasmon_eV": 16.21, "interband_onset_eV": null, "reflectance_percent": {"450 nm": 47, "550 nm": 51, "633 nm": 53, "650 nm": 53}, "permittivity_at_633_nm": {"ε1": 3.0, "ε2": 21}, "interband_ε2": {"0.5 eV": 47, "0.75 eV": 26, "1 eV": 15, "1.25 eV": 16, "1.5 eV": 21, "2 eV": 20, "3 eV": 13, "5 eV": 8.5}, "colour_CIELAB": {"L*": 77, "a*": -1, "b*": 4, "C*": 4}, "sunlight_absorbed_by_an_opaque_piece_percent": 47, "daylight_through_a_10_nm_film_percent": 24, "width_of_hyperbolic_range_eV": 0.0, "absorption_of_a_small_sphere_in_water_um2_per_um3": {"400 to 700 nm": 15, "700 to 1350 nm": 5.0}, "mean_interband_ε2_from_800_to_2500_nm": 22}, "ground_state": {"method": "r²SCAN", "program": "dft", "energy_above_hull_meV_per_atom": 25, "magnetic_order": "none"}, "notes_on_the_results": {"notes": ["The free electrons' plasma energy is 3.48 eV (2.1 along a, 4.4 along b and 3.5 along c). The plasmon is given for light polarised along b, where the crystal conducts best. That polarisation's ε₁ first rises through zero at 1.20 eV, but with an ε₂ of 21 that is too damped to count as a plasmon. The lowest zero that is sharp, or has little loss, is the plasmon at 16.21 eV.", "Up to 8 eV, the mean ε₂ of the transitions between bands has a local peak of 23 at 1.7 eV. For light polarised along b, the ε₂ of the transitions between bands is already over 1 at 0.3 eV, the lowest energy that is looked at, so no onset is given. A clear window, in which it stays under 1 just above the plasmon, is looked for only where the plasmon lies under 5 eV.", "At 633 nm, by axis, ε is 7.5 + 22i along a, −0.47 + 15i along b and 2.0 + 25i along c. Depending on the polarisation, it reflects 52% along a, 50% along b and 56% along c, a contrast of 6 points.", "The absorption of a small sphere of it in water has no strong, clear peak between 0.5 and 5 eV, but rises to 55 μm² per μm³ by 5 eV. The sphere's plasmon needs ε₁ near −3.5 and a small ε₂.", "From 2.04 eV to 4.08 eV, ε₁ is negative for one polarisation and positive for another, and that is the widest of several such stretches. But to count as hyperbolic it has to be larger in size than ε₂ in both, and no such range is 0.05 eV wide. Within that stretch it comes nearest at 3.74 eV, where ε is 2.0 + 12i along a, −1.7 + 12i along b and −1.4 + 8.4i along c.", "The remaining notes are on the crystal's structure and ground state.", "The crystal lies 25 meV per atom above another structure of this formula, one built by analogy with a form of CeIrAl, in space group Pnma."]}, "run_times": {"this_property": ["r²SCAN single point with independent-particle optics (12 atoms, 240 k-points, 60-point k-mesh for the optics, 172 bands, k·p interpolation between the k-points): 2.2 min on 4 vCPUs (Intel Xeon)."]}}